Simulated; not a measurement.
{"material": "amorphous SiO₂/largely crystalline HfO₂ with an oxide layer of 75% Ca and 25% P", "family": "dipole layers between amorphous silica and largely crystalline hafnia", "design": {"dopant": "P", "codopant": "Ca", "share": 75}, "added_cations_1e14_per_cm2": {"Ca": 5.44, "P": 1.81}, "method": "Learned potentials made this structure. NEP89 quenched the two films, and PET-MAD relaxed them, and then, with every mass set to 25 u, melted the middle of the stack at 5000 K, held it at 3200 K for 4.5 ps, cooled it to 1400 K in 9 ps and then to 100 K, and relaxed it. r²SCAN at 500 eV (PAW, Γ point, dipole correction) then relaxed it for up to 12 steps, towards 0.12 eV/Å. Atoms tagged 0 stayed where the potentials put them, and those tagged 2 moved as one body. The undoped stacks' and crystalline oxides' values were calculated beforehand in the DFT code, with the same PAW files. A threshold shift is the vacuum step of a blank, which is the same stack with a layer of HfO₂, less this stack's. In trials with P alone, no chain of bonds joined the silica to the hafnia in 3 of 16 cells. The shift of such a cell is that of two separate faces with the oxide between them, and not of a bonded gate stack.", "check_against_measurements": "This method missed its check: for six elements, differences between mean shifts were 0.32 V off, where 0.25 was allowed and predicting no change gives 0.44. That supports a large change's direction, and not its size. The other quantities are unchecked. No measured shift was compared for Ca. No measured shift was compared for P.", "limits": "There is no silicon channel, gate metal or fixed charge, and the layer was put at the interface by hand. The potentials have no explicit long-range electrostatics. PET-MAD's energies favour large dipoles more than r²SCAN's do, so it probably exaggerates differences between layers. The slab's free faces can set its gap. The melt's height is fixed by an assumed volume for each oxide, which the added thickness mostly repeats.", "note": "This is one small glass. Its step scatters from glass to glass by 0.6 to 1.2 V, depending on the layer, so only the mean of many is a prediction. A state's shares are as the DFT code divides it among the atoms, and another division would give other shares.", "zero_of_the_shifts": "The blank only adds HfO₂ to HfO₂, which should shift nothing, yet its vacuum step lies 0.26 ± 0.05 V from that of the stack with no layer, for an unknown cause. So the zero of these shifts is unsure by about that much, and those from the blank were mostly more negative than the measured ones.", "threshold_shift_of_all_cells_V": {"mean": -0.69, "standard_error": 0.088, "cells": 128, "mean_from_the_stack_with_no_layer": -0.425}, "r2SCAN": {"vacuum_step_hafnia_less_silica_eV": -0.563, "slab_gap_eV": 4.156, "highest_filled_state_shares": {"Si": 0.0, "O": 0.95, "Hf": 0.05, "Ca": 0.0, "P": 0.0}, "lowest_empty_state_shares": {"Si": 0.01, "O": 0.42, "Hf": 0.54, "Ca": 0.03, "P": 0.0}, "threshold_shift_V": -1.459, "largest_force_left_eV_per_angstrom": 0.113, "dopants": {"Ca": {"effective_coordination_number": 4.68, "oxygen_bond_angstrom": 2.343, "share_of_its_oxygens_on_Si": 0.67, "share_of_its_oxygens_on_Hf": 0.5}, "P": {"effective_coordination_number": 3.97, "oxygen_bond_angstrom": 1.537, "share_of_its_oxygens_on_Si": 0.12, "share_of_its_oxygens_on_Hf": 0.5}}, "Si_O_Si_bridges": 40, "oxygens_on_one_Si": 16, "O_O_bonds": 0}, "structure_from_the_learned_potentials": {"cell_angstrom": [10.5, 10.5, 29.0], "elements": "Si O Si O Si O Si Si O O O Si O Si O O O Si O O O O Si O Si O O O O Si O O O O O O Si Si Si Si Si O O O O O Si O O O O O O O O O Si O O O Si Si O O O Si O Si O O Si Si O O Hf Hf O O Hf O Hf O O O O Hf Hf O Hf O Hf O O Hf O O O O O Hf O Hf O O O O Hf O O O O Hf O O Hf O O Hf Hf O O Hf O Hf Hf O Hf O O O Hf O O O Hf O O O O O O Hf Hf O O Ca O O Ca O O O O O P P Ca O Ca Ca O Ca O", "tags": "0101000011111101111111011001100100101110100001111000001000010100110100101212211221211221122211122111212111112212111122111222121212212212221212221111111111111111111", "positions_angstrom": [[3.743, 9.258, 7.276], [6.04, 2.461, 10.875], [0.996, 9.025, 6.434], [3.63, 1.364, 10.659], [5.669, 6.847, 7.442], [3.729, 0.395, 7.489], [1.188, 6.043, 6.115], [9.689, 3.949, 5.883], [1.666, 0.924, 12.508], [4.374, 0.724, 13.759], [6.822, 6.653, 16.642], [8.72, 1.11, 9.388], [1.172, 7.487, 10.224], [1.0, 6.006, 10.976], [6.398, 7.084, 8.867], [6.474, 9.656, 18.843], [4.916, 5.865, 12.304], [5.319, 7.125, 16.882], [0.392, 4.869, 9.966], [5.764, 2.786, 14.294], [7.638, 3.72, 12.525], [10.425, 6.181, 12.174], [3.985, 4.706, 6.236], [8.3, 2.062, 14.495], [3.811, 4.776, 11.894], [5.349, 4.508, 5.31], [6.988, 3.467, 7.144], [8.912, 10.364, 10.358], [3.717, 3.444, 12.863], [10.188, 5.199, 8.549], [9.614, 4.097, 7.51], [5.48, 8.662, 13.321], [8.946, 6.193, 8.833], [3.477, 3.138, 6.474], [2.398, 5.551, 11.601], [4.702, 2.614, 8.556], [7.401, 3.355, 10.938], [1.649, 2.996, 15.504], [4.58, 2.581, 10.155], [4.295, 1.884, 7.172], [7.317, 3.25, 14.068], [2.595, 9.152, 6.126], [4.532, 5.652, 7.486], [8.241, 4.316, 5.178], [0.747, 9.041, 8.045], [4.049, 4.072, 10.453], [4.191, 9.6, 13.484], [7.592, 7.251, 11.048], [3.541, 9.555, 11.953], [8.18, 1.117, 6.14], [0.695, 7.567, 5.767], [9.844, 1.242, 8.149], [0.072, 10.287, 5.946], [0.232, 5.026, 5.297], [1.684, 10.059, 10.248], [2.716, 5.594, 5.711], [6.854, 4.629, 5.992], [5.634, 1.477, 6.359], [7.288, 1.22, 8.55], [8.652, 2.5, 10.342], [9.772, 1.103, 6.498], [2.581, 0.323, 11.382], [5.046, 8.304, 6.939], [3.22, 8.6, 8.669], [7.21, 4.759, 10.135], [7.596, 6.295, 9.755], [6.85, 6.189, 6.502], [1.699, 8.758, 9.313], [0.929, 5.877, 7.726], [10.278, 2.436, 5.699], [4.262, 2.36, 13.925], [7.044, 1.832, 7.054], [4.377, 1.69, 20.268], [3.092, 3.167, 21.809], [0.283, 5.442, 14.079], [1.843, 6.659, 23.396], [5.947, 4.913, 23.82], [1.534, 6.928, 17.129], [2.714, 9.753, 19.725], [0.697, 4.91, 23.822], [1.844, 3.161, 23.396], [3.968, 3.047, 18.217], [8.342, 3.16, 21.81], [7.114, 1.815, 19.438], [1.339, 9.895, 17.862], [9.755, 8.409, 22.292], [7.094, 3.162, 23.396], [2.191, 5.73, 14.264], [2.646, 3.047, 19.718], [0.699, 8.41, 23.816], [4.506, 8.413, 22.291], [5.621, 10.163, 22.006], [4.42, 4.753, 20.216], [5.515, 3.158, 19.397], [9.658, 8.631, 16.277], [0.699, 1.412, 23.819], [8.341, 6.664, 21.809], [9.625, 1.443, 20.098], [9.536, 6.378, 18.072], [2.515, 7.223, 15.419], [3.14, 4.915, 23.768], [8.19, 5.239, 16.925], [0.369, 6.658, 22.006], [1.852, 1.102, 19.71], [4.174, 8.421, 20.238], [0.725, 3.384, 14.206], [8.192, 10.443, 19.663], [9.499, 8.88, 19.722], [0.372, 3.162, 22.006], [3.09, 10.161, 21.808], [3.156, 9.103, 14.686], [9.756, 4.909, 22.293], [0.872, 3.053, 18.698], [9.235, 3.469, 17.577], [0.377, 1.165, 18.212], [9.921, 5.32, 15.837], [8.391, 1.415, 23.767], [1.842, 10.16, 23.393], [0.071, 8.16, 18.147], [1.705, 7.998, 19.558], [1.98, 5.118, 19.34], [9.756, 1.412, 22.292], [5.948, 1.411, 23.821], [7.092, 6.662, 23.395], [8.694, 3.302, 19.585], [3.141, 8.412, 23.766], [3.306, 6.582, 19.712], [3.14, 1.413, 23.761], [7.08, 4.309, 18.576], [8.388, 4.913, 23.764], [4.506, 4.913, 22.292], [9.745, 4.773, 20.181], [8.391, 8.412, 23.768], [8.34, 10.163, 21.81], [0.573, 4.929, 17.88], [5.62, 3.162, 22.007], [3.091, 6.662, 21.809], [5.949, 8.414, 23.819], [8.643, 7.369, 14.233], [0.367, 10.16, 22.006], [7.427, 4.523, 15.084], [4.508, 1.412, 22.29], [7.094, 10.162, 23.397], [5.62, 6.664, 22.005], [1.042, 1.633, 16.232], [10.252, 1.318, 13.508], [9.693, 9.597, 13.877], [5.418, 8.778, 16.754], [5.277, 7.831, 11.185], [1.801, 4.224, 16.491], [4.48, 6.719, 15.554], [5.793, 0.696, 16.883], [4.52, 6.666, 18.159], [4.023, 10.151, 18.193], [5.494, 9.986, 17.733], [9.699, 8.344, 14.771], [6.388, 6.596, 14.072], [0.577, 7.606, 14.518], [3.036, 0.366, 16.217], [9.293, 8.603, 11.651], [3.175, 2.439, 15.146], [7.771, 1.717, 16.642], [9.048, 0.382, 17.853]]}, "structure_after_r2SCAN": {"cell_angstrom": [10.5, 10.5, 29.0], "elements": "Si O Si O Si O Si Si O O O Si O Si O O O Si O O O O Si O Si O O O O Si O O O O O O Si Si Si Si Si O O O O O Si O O O O O O O O O Si O O O Si Si O O O Si O Si O O Si Si O O Hf Hf O O Hf O Hf O O O O Hf Hf O Hf O Hf O O Hf O O O O O Hf O Hf O O O O Hf O O O O Hf O O Hf O O Hf Hf O O Hf O Hf Hf O Hf O O O Hf O O O Hf O O O O O O Hf Hf O O Ca O O Ca O O O O O P P Ca O Ca Ca O Ca O", "tags": "0101000011111101111111011001100100101110100001111000001000010100110100101212211221211221122211122111212111112212111122111222121212212212221212221111111111111111111", "positions_angstrom": [[3.743, 9.258, 7.276], [6.058, 2.554, 10.875], [0.996, 9.025, 6.434], [3.57, 1.612, 10.611], [5.669, 6.847, 7.442], [3.729, 0.395, 7.489], [1.188, 6.043, 6.115], [9.689, 3.949, 5.883], [1.77, 1.07, 12.494], [4.664, 1.08, 13.571], [7.15, 7.19, 16.41], [8.72, 1.14, 9.38], [1.194, 7.559, 10.182], [1.035, 6.085, 10.91], [6.398, 7.084, 8.867], [6.818, 10.212, 18.579], [4.978, 6.204, 12.084], [5.656, 7.694, 16.619], [0.405, 4.906, 9.966], [6.012, 3.171, 14.29], [7.751, 3.948, 12.397], [10.484, 6.336, 12.112], [3.985, 4.706, 6.236], [8.576, 2.508, 14.437], [3.939, 5.035, 11.75], [5.349, 4.508, 5.31], [6.988, 3.467, 7.144], [8.907, 10.392, 10.328], [3.983, 3.734, 12.749], [10.188, 5.199, 8.549], [9.614, 4.097, 7.51], [5.758, 9.025, 13.093], [8.946, 6.193, 8.833], [3.477, 3.138, 6.474], [2.429, 5.617, 11.516], [4.702, 2.614, 8.556], [7.431, 3.434, 10.883], [1.949, 3.422, 15.349], [4.609, 2.747, 10.141], [4.295, 1.884, 7.172], [7.548, 3.642, 13.99], [2.595, 9.152, 6.126], [4.532, 5.652, 7.486], [8.241, 4.316, 5.178], [0.747, 9.041, 8.045], [4.181, 4.289, 10.324], [4.477, 9.959, 13.317], [7.643, 7.295, 11.044], [3.722, 9.82, 11.842], [8.18, 1.117, 6.14], [0.695, 7.567, 5.767], [9.844, 1.242, 8.149], [0.072, 10.287, 5.946], [0.232, 5.026, 5.297], [1.748, 10.15, 10.227], [2.716, 5.594, 5.711], [6.854, 4.629, 5.992], [5.634, 1.477, 6.359], [7.288, 1.22, 8.55], [8.663, 2.546, 10.295], [9.772, 1.103, 6.498], [2.635, 0.491, 11.331], [5.046, 8.304, 6.939], [3.22, 8.6, 8.669], [7.187, 4.792, 10.036], [7.607, 6.329, 9.76], [6.85, 6.189, 6.502], [1.714, 8.834, 9.315], [0.929, 5.877, 7.726], [10.278, 2.436, 5.699], [4.555, 2.697, 13.832], [7.044, 1.832, 7.054], [4.752, 2.291, 20.034], [3.484, 3.774, 21.583], [0.635, 5.8, 13.969], [2.235, 7.266, 23.169], [6.338, 5.521, 23.593], [1.843, 7.421, 16.966], [3.081, 10.313, 19.516], [1.089, 5.517, 23.595], [2.236, 3.768, 23.169], [4.33, 3.679, 17.989], [8.733, 3.768, 21.583], [7.473, 2.381, 19.163], [1.673, 10.428, 17.683], [10.147, 9.016, 22.065], [7.485, 3.769, 23.17], [2.547, 6.176, 14.063], [3.014, 3.623, 19.5], [1.091, 9.017, 23.589], [4.898, 9.02, 22.065], [6.012, 10.77, 21.779], [4.81, 5.366, 19.989], [5.866, 3.753, 19.164], [9.992, 9.098, 16.099], [1.091, 2.019, 23.592], [8.732, 7.272, 21.582], [9.967, 2.026, 19.882], [9.847, 6.93, 17.88], [2.831, 7.631, 15.247], [3.532, 5.522, 23.541], [8.506, 5.79, 16.762], [0.761, 7.265, 21.779], [2.226, 1.662, 19.521], [4.545, 9.007, 20.011], [1.058, 3.771, 14.019], [8.513, 10.994, 19.461], [9.855, 9.436, 19.578], [0.763, 3.769, 21.779], [3.482, 10.768, 21.581], [3.447, 9.485, 14.519], [10.148, 5.517, 22.066], [1.276, 3.59, 18.451], [9.566, 4.006, 17.422], [0.718, 1.706, 18.08], [10.219, 5.798, 15.673], [8.782, 2.022, 23.541], [2.234, 10.767, 23.166], [0.395, 8.704, 17.991], [2.063, 8.557, 19.359], [2.356, 5.67, 19.134], [10.148, 2.019, 22.065], [6.34, 2.019, 23.594], [7.484, 7.269, 23.168], [9.028, 3.901, 19.416], [3.533, 9.019, 23.54], [3.666, 7.155, 19.491], [3.532, 2.02, 23.534], [7.442, 4.928, 18.42], [8.779, 5.52, 23.538], [4.898, 5.52, 22.066], [10.178, 5.333, 19.928], [8.783, 9.019, 23.541], [8.732, 10.77, 21.584], [0.903, 5.47, 17.713], [6.012, 3.769, 21.78], [3.483, 7.269, 21.582], [6.341, 9.022, 23.592], [8.903, 7.836, 14.068], [0.759, 10.768, 21.779], [7.704, 4.982, 14.906], [4.9, 2.019, 22.063], [7.486, 10.769, 23.17], [6.012, 7.271, 21.778], [1.276, 2.103, 16.069], [10.459, 1.705, 13.479], [9.971, 10.005, 13.706], [5.762, 9.344, 16.474], [5.377, 8.132, 11.01], [2.073, 4.72, 16.248], [4.826, 7.212, 15.315], [6.13, 1.259, 16.648], [4.828, 7.3, 17.9], [4.356, 10.687, 17.942], [5.828, 10.542, 17.471], [10.001, 8.771, 14.609], [6.668, 6.952, 13.81], [0.864, 8.012, 14.331], [3.182, 0.706, 16.012], [9.321, 8.722, 11.699], [3.45, 2.784, 15.033], [8.106, 2.262, 16.585], [9.41, 0.86, 17.685]]}, "run_times": ["melt and quench of 2 cells with the learned potential PET-MAD, 64 runs (163 atoms): 2,156 to 5,299 s each on 4 vCPUs (AMD EPYC, Intel Xeon).", "r²SCAN relaxation, 128 runs (163 atoms): 114 to 1,486 s each on 16 vCPUs (AMD EPYC, Intel Xeon).", "HSE06 single point, 4 runs (163 atoms): 415 to 686 s each on 16 vCPUs (AMD EPYC, Intel Xeon)."]}